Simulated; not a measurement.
{"formula": "CoSe5", "space_group": "P2/m", "property": "optical response and colour of a metal", "method": {"name": "r²SCAN", "program": "dft", "known_error": "In our tests on 21 metals, its reflectance near 633 nm missed the measured one by 4 percentage points in the median, but by 19 to 28 in copper, TiN and AuAl₂, and in an earlier test by 38 in VN."}, "notes": ["The spectrum is that of independent particles, without local fields or spin–orbit coupling. The free electrons' damping isn't calculated, but taken as 0.1 eV. The transitions between bands are smeared by 0.1 eV, and their lifetimes, which would smooth peaks and dips, are left out.", "A reflectance is a flat surface's at normal incidence, and the colour is that of its mirror reflection in daylight. They and ε are means over polarisations. The film is free-standing and has that mean ε, and the sunlight is AM1.5G. The sphere is far smaller than the wavelength, and a value for a range is a mean over photon energy.", "The lowest plasmon is taken as the first energy at which ε₁ rises through zero with an ε₂ under 2, or under 5 if that zero is sharp. The strongest peak of energy loss can lie far higher."], "values": {"unscreened_plasma_energy_of_free_electrons_eV": 3.19, "least_unscreened_plasma_energy_over_polarisations_eV": 1.52, "polarisation_of_plasmon_and_onset": "in the direction in which the crystal conducts best", "lowest_plasmon_eV": 6.57, "interband_onset_eV": null, "reflectance_percent": {"450 nm": 51, "550 nm": 51, "633 nm": 51, "650 nm": 51}, "permittivity_at_633_nm": {"ε1": 7.5, "ε2": 22}, "interband_ε2": {"0.5 eV": 31, "0.75 eV": 14, "1 eV": 12, "1.25 eV": 15, "1.5 eV": 25, "2 eV": 22, "3 eV": 20, "5 eV": 4.5}, "colour_CIELAB": {"L*": 77, "a*": 1, "b*": 0, "C*": 1}, "sunlight_absorbed_by_an_opaque_piece_percent": 49, "daylight_through_a_10_nm_film_percent": 22, "width_of_hyperbolic_range_eV": 0.14, "absorption_of_a_small_sphere_in_water_um2_per_um3": {"400 to 700 nm": 10, "700 to 1350 nm": 3.7}, "mean_interband_ε2_from_800_to_2500_nm": 17}, "structure": {"cell": {"a": 4.769, "b": 3.555, "c": 7.477, "beta": 89.96}, "sites": [["Co", "1a", 0, 0, 0], ["Se", "1f", 0, 0.5, 0.5], ["Se", "2m", 0.2227, 0, 0.715], ["Se", "2n", 0.2957, 0.5, 0.0988]], "relaxed_in": "r²SCAN", "starting_structure": "a calculated one from the Alexandria database"}, "ground_state": {"method": "r²SCAN", "program": "dft", "energy_above_hull_meV_per_atom": 100, "magnetic_order": "none"}, "notes_on_the_results": {"notes": ["The free electrons' plasma energy is 3.19 eV (3.9 along b, 3.6 at 35° from c and 1.5 at 35° from a). The plasmon is given for light polarised in the direction in which the crystal conducts best. That polarisation's ε₁ first rises through zero at 1.00 eV, but with an ε₂ of 13 that is too damped to count as a plasmon. The lowest zero that is sharp, or has little loss, is the plasmon at 6.57 eV.", "Up to 8 eV, the mean ε₂ of the transitions between bands has a local peak of 25 at 1.6 eV. For light polarised in the direction in which the crystal conducts best, the ε₂ of the transitions between bands is already over 1 at 0.3 eV, the lowest energy that is looked at, so no onset is given. A clear window, in which it stays under 1 just above the plasmon, is looked for only where the plasmon lies under 5 eV.", "At 633 nm, by axis, ε is 0.82 + 24i along b, 4.3 + 25i at 28° from a and 17 + 17i at 28° from c. Depending on the polarisation, the reflectance runs from 40 to 57%, a contrast of 18 points by the unrounded values.", "The absorption of a small sphere of it in water has no strong, clear peak between 0.5 and 5 eV, but rises to 103 μm² per μm³ by 5 eV. The sphere's plasmon needs ε₁ near −3.5 and a small ε₂.", "From 0.65 eV to 0.79 eV the crystal is hyperbolic: ε₁ is negative for one polarisation and positive for another, and in both larger in size than ε₂. The loss matters least at 0.70 eV, where ε is −32 + 23i along b and 8.2 + 6.0i at 44° from a. Its lower end is set by the positive ε₁, and just beyond it ε is 6.8 + 7.0i at 40° from a. Its upper end is set by the negative ε₁, and just beyond it ε is −16 + 17i along b."]}, "run_times": {"this_property": ["r²SCAN single point with independent-particle optics (6 atoms, 432 k-points, 91 bands, k·p interpolation between the k-points): 86 s on 4 vCPUs (AMD EPYC)."]}}